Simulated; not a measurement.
{"formula": "C11H15NO5", "space_group": "P-1", "property": "orbital make-up of the electronic states", "method": {"name": "r²SCAN+rVV10, with Löwdin's projections of the states", "program": "our DFT code", "known_error": "In our tests on 61 crystals, our DFT code and VASP agreed within 0.05 eV on a centre and 1 point on a share nine times in ten, but another choice of orbitals often changes a share by 10 to 60% of itself, and typically moves a centre by 0.1 eV, or by 0.3 for an early metal's d and 0.7 for a metal's p."}, "notes": ["Our DFT code projects the states on free atoms' orbitals, made orthogonal by Löwdin's method, and our own script averages over energy, so counts and shares are approximate.", "A shell's centre is the mean energy of the middle 80% of its filled states, over all its element's atoms, and its marks are the means around their 10% and 90% points. Its count includes its share of the bonds, so a formally empty shell has one too.", "Energies are from the valence-band top, and states are counted down to −12 eV. A shell may have gaps between its marks, so its centre is a mean and needn't be a level. Weight in a distant band can pull a mark far out, and the centre too.", "The shares of the highest filled and the lowest empty state are means over any states that are degenerate with them. Those within 0.3 eV can differ, since a flatter band nearby can outweigh that state.", "The rest of the states lies in shells that aren't named, such as most elements' outer s, or in no orbital, as between the atoms.", "The remaining notes are on the crystal's structure and ground state.", "In a crystal of molecules, the gap in r²SCAN+rVV10 was typically 35 to 45% narrower than by G₀W₀ in our tests."], "caution": "Some of these results are doubtful; see the notes after them.", "values": {"filled_shells": {"C 2p": {"electrons_per_atom": 2.6, "centre_eV": -5.96, "lower_mark_eV": -9.5, "upper_mark_eV": -2.9}, "H 1s": {"electrons_per_atom": 0.6, "centre_eV": -5.86, "lower_mark_eV": -9.2, "upper_mark_eV": -3.9}, "O 2p": {"electrons_per_atom": 4.3, "centre_eV": -5.04, "lower_mark_eV": -8.8, "upper_mark_eV": -2.2}, "N 2p": {"electrons_per_atom": 3.2, "centre_eV": -6.33, "lower_mark_eV": -10.8, "upper_mark_eV": -0.8}}, "shares_within_0.3_eV_of_the_valence_band_top_percent": {"C 2p": 47, "O 2p": 26, "N 2p": 23, "H 1s": 1, "the rest": 3}, "shares_within_0.3_eV_of_the_conduction_band_bottom_percent": {"C 2p": 76, "O 2p": 18, "H 1s": 1, "the rest": 4}, "shares_of_the_highest_filled_state_percent": {"C 2p": 49, "O 2p": 25, "N 2p": 22, "H 1s": 1, "the rest": 3}, "shares_of_the_lowest_empty_state_percent": {"C 2p": 77, "O 2p": 16, "H 1s": 1, "the rest": 5}}, "structure": {"cell": {"a": 6.116, "b": 7.098, "c": 13.371, "alpha": 77.8, "beta": 77.42, "gamma": 82.24}, "sites": [["C", "2i", 0.0485, 0.1726, 0.0909], ["C", "2i", 0.0455, 0.2784, 0.4088], ["C", "2i", 0.1397, 0.0283, 0.172], ["C", "2i", 0.1626, 0.2064, 0.9922], ["C", "2i", 0.1597, 0.6521, 0.0687], ["C", "2i", 0.1778, 0.674, 0.627], ["C", "2i", 0.2775, 0.4707, 0.6142], ["C", "2i", 0.2672, 0.6704, 0.7968], ["C", "2i", 0.2823, 0.6837, 0.9729], ["C", "2i", 0.3371, 0.8276, 0.5731], ["C", "2i", 0.4675, 0.8837, 0.2317], ["H", "2i", 0.019, 0.2788, 0.4922], ["H", "2i", 0.1194, 0.1351, 0.3952], ["H", "2i", 0.1631, 0.3843, 0.3662], ["H", "2i", 0.169, 0.3636, 0.664], ["H", "2i", 0.2262, 0.5999, 0.1391], ["H", "2i", 0.2602, 0.9696, 0.5879], ["H", "2i", 0.2912, 0.4576, 0.5331], ["H", "2i", 0.3316, 0.142, 0.9684], ["H", "2i", 0.3715, 0.8311, 0.4892], ["H", "2i", 0.3845, 0.9042, 0.31], ["H", "2i", 0.3573, 0.0868, 0.7837], ["H", "2i", 0.4444, 0.4414, 0.6331], ["H", "2i", 0.4542, 0.7364, 0.2233], ["H", "2i", 0.4636, 0.6618, 0.9565], ["H", "2i", 0.4963, 0.7962, 0.5998], ["O", "2i", 0.0265, 0.9277, 0.2441], ["O", "2i", 0.0738, 0.3141, 0.9114], ["O", "2i", 0.1124, 0.6844, 0.739], ["O", "2i", 0.3645, 0.0216, 0.1558], ["O", "2i", 0.4617, 0.6007, 0.779], ["N", "2i", 0.1773, 0.7465, 0.8858]], "relaxed_in": "r²SCAN+rVV10", "starting_structure": "a measured one from the Crystallography Open Database"}, "ground_state": {"method": "r²SCAN+rVV10", "program": "our DFT code", "energy_above_hull_meV_per_atom": 234, "magnetic_order": "none"}, "notes_on_the_results": {"notes": ["What a shell has below the lowest energy that is counted, as in the 2s bands of N, O and F, is left out, so its count can be short. That limit may run through a band here, so the marks and centres of N 2p may depend on it.", "The remaining notes are on the crystal's structure and ground state.", "Its volume ends 5% smaller than in the measured structure from which it began. The calculation leaves out thermal and zero-point expansion."]}, "run_times": {"this_property": ["Our DFT code, r²SCAN+rVV10 single point with density of states (64 atoms, 60 k-points, 400-point k-mesh for the density of states): 4.4 min on 16 vCPUs (Intel Xeon)."]}}